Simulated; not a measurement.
{"formula": "Rb2SrOs2O7", "space_group": "I4/mmm", "property": "refractive index and optical absorption", "method": {"name": "r²SCAN by independent particles, moved to HSE06's gap, without excitons, local fields, phonons or spin–orbit coupling", "program": "dft", "known_error": "We have no test on magnets, and in our tests on 54 other crystals with direct gaps over 1.2 eV, it missed the refractive index measured below the gap by 3% on average."}, "notes": ["Spin–orbit coupling, which is left out, may change the gap and this spectrum.", "The onsets share the error of HSE06's gap. In our one test on a magnet of a 4d or 5d metal HSE06's gap was about 2 eV wider than the measured one, and in 44 magnetic insulators of 3d metals it missed by 0.7 eV on average.", "The remaining notes are on the crystal's structure and ground state.", "With spin–orbit coupling a gap in r²SCAN is usually too narrow, so it needn't be nearer the real one than the gap without.", "The magnetic orders were compared without spin–orbit coupling, which is strong on Os, and can change which is lowest.", "r²SCAN can choose the wrong magnetic order, or give one to a crystal that really has none."], "caution": "Some of these results are doubtful; see the notes after them.", "structure": {"cell": {"a": 3.92, "c": 22.241}, "sites": [["Rb", "4e", 0, 0, 0.1914], ["Sr", "2a", 0, 0, 0], ["Os", "4e", 0, 0, 0.4083], ["O", "2b", 0, 0, 0.5], ["O", "4e", 0, 0, 0.3246], ["O", "8g", 0, 0.5, 0.0854]], "relaxed_in": "r²SCAN", "starting_structure": "a calculated one from the Open Quantum Materials Database"}, "values": {"refractive_index_at_long_wavelengths": 2.52, "electronic_permittivity": 6.36, "refractive_index_at_589_nm": 2.95, "refractive_index_at_589_nm_by_polarisation": {"across c": 3.11, "along c": 2.62}, "birefringence_at_long_wavelengths": 0.214, "birefringence_at_589_nm": 0.489, "abbe_number": null, "onset_of_direct_absorption_at_1_per_μm_eV": 2.46, "onset_above_band_gap_eV": 0.47, "onset_of_direct_absorption_at_10_per_μm_eV": 2.7, "direct_absorption_at_589_nm_per_μm": 0, "efficiency_of_an_ideal_solar_cell_0.5_μm_thick_by_direct_absorption_percent": 11.0}, "ground_state": {"method": "r²SCAN", "program": "dft", "energy_above_hull_meV_per_atom": 12, "magnetic_order": "antiferromagnetic"}, "notes_on_the_results": {"notes": ["Every transition is moved up by 1.34 eV, which makes the least direct gap 2.31 eV, as in HSE06. The band gap in HSE06 is 1.99 eV, and without phonons nothing is absorbed between the two.", "The transition across r²SCAN's least direct gap is forbidden or nearly so: its Kane energy 2|p|²/m is under 0.01 eV. The first transition at that point whose mean Kane energy is 1 eV or more lies 0.69 eV higher.", "Some polarisation reaches 1 per μm at 2.44 eV, and at 2.74 eV all of them do, a spread of 0.30 eV. By axis, it is first reached at 2.44 eV across c and 2.74 eV along c.", "Up to 9 eV, the mean ε₂, smoothed by 0.1 eV, has peaks of 18 at 2.9 eV and 8.4 at 5.1 eV.", "The mean index rises by 0.8307 from 656 to 486 nm, for an Abbe number of 2.4, which doesn't count, since the crystal absorbs at or near those wavelengths.", "Sunlight (AM1.5G) offers 14.8 mA/cm² above the band gap of 1.99 eV, of which a film 500 nm thick on a mirror, with no reflection at its front, absorbs 7.1 by direct transitions. With only the radiative loss of a perfect absorber with that gap, a film's efficiency would be 11.0%. With so indirect a gap a real film also absorbs with a phonon's help, as silicon does, and could be far more efficient. That is as uncertain as the absorption near the edge.", "The shift exceeds the gap that it corrects, so the strength of the absorption near the edge is uncertain. Where that absorption is strong, the index is uncertain too, even at long wavelengths. In a magnet one shift for all transitions is crude, and those within an ion's own shell, which colour many such crystals, are missing. If p, d or f levels of Os form a band edge, spin–orbit coupling mixes them, which can brighten a weak or forbidden transition, though not one that parity forbids, and can shrink the spread between polarisations.", "The remaining notes are on the crystal's structure and ground state.", "Without a U, the gap in r²SCAN of a compound with moments on an open d shell can be several times too narrow."]}, "run_times": {"this_property": ["HSE06 single point with band energies (24 atoms, 36 k-points, bands at 6 k-points, spin-polarised): 1.9 min on 16 vCPUs (Intel Xeon).", "r²SCAN single point with independent-particle optics (24 atoms, 189 k-points, 205 bands, k·p interpolation between the k-points, spin-polarised): 2.1 min on 16 vCPUs (AMD EPYC).", "r²SCAN single point with independent-particle optics (24 atoms, 189 k-points, 1 k-point for the optics, 62 empty bands, spin-polarised): 63 s on 16 vCPUs (Intel Xeon).", "Together these used 81 vCPU-minutes."]}}